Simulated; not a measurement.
{"formula": "CdBeO2", "space_group": "I-42d", "property": "effective masses", "method": {"name": "r²SCAN without spin–orbit coupling or phonons, as the bare bands' conductivity masses, averaged over each edge's carriers at 300 K", "program": "The DFT code and BoltzTraP2 26.3.1", "known_error": "In our tests against HSE06 with spin–orbit coupling, r²SCAN's mean masses were 8% off for the electrons of 12 semiconductors and 13% off for the holes of nine, which were mostly too light."}, "notes": ["A carrier's mass is the harmonic mean over directions.", "The distance to the next band is the least at one k-point, among the states within 0.1 eV of the edge.", "Coordinates of k are in the reciprocal axes of the conventional cell.", "The remaining notes are on the crystal's structure and ground state.", "The gap of an oxide of Zn, Cd, In or tetravalent Sn in r²SCAN is often half the real one."], "values": {"electron_mass_mₑ": 0.35, "electron_masses_by_direction_mₑ": {"in the ab plane": 0.34, "along c": 0.35}, "electron_density_of_states_mass_mₑ": 0.34, "effective_density_of_conduction_states_at_300_K_per_cm3": 4.9e+18, "conduction_bottom_at": "Γ", "distance_to_the_next_conduction_band_eV": 4.19, "hole_mass_mₑ": 2.7, "hole_masses_by_direction_mₑ": {"in the ab plane": 2.1, "along c": 6.3}, "hole_density_of_states_mass_mₑ": 7.3, "effective_density_of_valence_states_at_300_K_per_cm3": 5e+20, "valence_top_at": "near k = (0.62, 0, 0)", "distance_to_the_next_valence_band_eV": 0.01}, "structure": {"cell": {"a": 4.648, "c": 7.667}, "sites": [["Cd", "4a", 0, 0, 0], ["Be", "4b", 0, 0, 0.5], ["O", "8d", 0.3496, 0.25, 0.125]], "relaxed_in": "r²SCAN", "starting_structure": "a calculated one from the Alexandria database"}, "ground_state": {"method": "r²SCAN", "program": "dft", "energy_above_hull_meV_per_atom": 108, "magnetic_order": "none"}, "run_times": {"this_property": ["r²SCAN single point with band energies, 7 runs (8 atoms, 5×5×5 k-mesh): from 5 s (bands at 1 k-point) to 18 s (bands at 252 k-points) on 4 vCPUs, summing to 72 s.", "BoltzTraP2, band interpolation and Boltzmann transport (8 atoms, 4 bands, 650 irreducible k-points): 32 s on 4 vCPUs (Intel Xeon).", "Together these used 6.9 vCPU-minutes."]}}